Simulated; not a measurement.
{"formula": "CaNi4C", "space_group": "P6/mmm", "property": "plasma frequency and Fermi velocity", "method": {"name": "r²SCAN", "program": "The DFT code and BoltzTraP2 26.3.1", "known_error": "In our tests on 28 metals, its plasma frequencies missed the measured ones by 13% in the median and were mostly too high, most of all in the magnets Fe and FeSn, at 1.7 and 2.6 times the measured."}, "notes": ["BoltzTraP2 interpolated the bands from 1016 irreducible k-points. The sums over the Fermi surface are at 300 K, without spin–orbit coupling. The plasma frequency is Drude's, unscreened. All electrons are taken to have one mean free path λ, which isn't calculated. Correlations that make electrons heavier are left out.", "These are the figures of the magnetic order that is given, and can change much with that order."], "caution": "The crystal's structure or ground state is in some doubt; see the notes after the results.", "structure": {"cell": {"a": 5.014, "c": 6.62}, "sites": [["Ca", "1a", 0, 0, 0], ["Ca", "1b", 0, 0, 0.5], ["Ni", "2c", "1/3", "2/3", 0], ["Ni", "6i", 0.5, 0, 0.3053], ["C", "2d", "1/3", "2/3", 0.5]], "relaxed_in": "r²SCAN", "starting_structure": "a calculated one, made by putting other elements into a structure from the Materials Project or the Crystallography Open Database and relaxing it with the learned potential PET-OMat"}, "values": {"plasma_frequency_eV": 2.38, "rms_fermi_velocity_1e5_m_per_s": 2.1, "resistivity_times_mean_free_path_1e-16_ohm_m2": 21.7, "lowest_plasma_frequency_eV": 2.16, "highest_plasma_frequency_eV": 2.77, "resistivity_times_mean_free_path_along_best_axis_1e-16_ohm_m2": 14.9, "resistivity_times_mean_free_path_along_worst_axis_1e-16_ohm_m2": 28.1}, "ground_state": {"method": "r²SCAN", "program": "dft", "energy_above_hull_meV_per_atom": 20, "magnetic_order": "antiferromagnetic"}, "notes_on_the_results": {"notes": ["The plasma frequency is 2.16 eV in the ab plane and 2.77 along c, with a root mean square of 2.38. On their own k-mesh, these sums have 0.59 states per eV and atom at the Fermi level.", "The resistivity times λ is 28.1 × 10⁻¹⁶ Ω m² in the ab plane and 14.9 along c, with a harmonic mean of 21.7.", "The remaining notes are on the crystal's structure and ground state.", "Only some starts reach its moments, and DFT often gives such a metal moments that the real one lacks, so this one's may not be real."]}, "run_times": {"this_property": ["r²SCAN single point with band energies, 17 runs (24 atoms, 400 k-points, spin-polarised): from 47 s (bands at 63 k-points) to 2.0 min (bands at 160 k-points) on 16 vCPUs (AMD EPYC), summing to 26 min.", "BoltzTraP2, band interpolation and Boltzmann transport, 5 runs (24 atoms, 26 bands): from 5 s (148 irreducible k-points) to 23 s (1,016 irreducible k-points) on 4 vCPUs (AMD EPYC), summing to 49 s.", "Together these used 6.9 vCPU-hours."]}}